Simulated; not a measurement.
{"formula": "SrYAgSe3", "space_group": "Cmcm", "property": "lattice thermal conductivity", "of": {"temperature_K": 300}, "method": {"name": "the phonons' Boltzmann equation by relaxation times, with three-phonon and isotope scattering, and wave-like tunnelling between branches, on forces from r²SCAN+rVV10", "program": "The DFT code and phono3py 4.13, with our own scripts for the force constants", "known_error": "In our tests near 300 K, some in PBEsol, crystals that were too anharmonic for this method or had imaginary modes came out at 0.3 to 4 times the measured value."}, "notes": ["The crystal is taken as perfectly ordered, and any mixing of its elements on one kind of site, as in a solid solution, would usually lower the conductivity, and greatly if their masses differ widely.", "An element's sites are numbered in the order in which the structure lists them.", "Wavevectors q are in the reciprocal axes of the conventional cell. After ≡ comes the shortest equivalent one.", "The remaining notes are on the crystal's structure and ground state.", "r²SCAN+rVV10 puts Cu's and Ag's filled d levels too high, so such a compound's gap is typically 0.6 to 1.1 eV too narrow, and can close."], "caution": "Some of these results are doubtful; see the notes after them.", "values": {"conductivity_W_per_m_K": null}, "structure": {"cell": {"a": 4.163, "b": 13.716, "c": 10.627}, "sites": [["Ag", "4c", 0, 0.4723, 0.25], ["Sr", "4c", 0, 0.7547, 0.25], ["Y", "4a", 0, 0, 0], ["Se", "4c", 0, 0.0892, 0.25], ["Se", "8f", 0, 0.3584, 0.0548]], "relaxed_in": "r²SCAN+rVV10", "starting_structure": "a calculated one, made by putting other elements into a structure from the Materials Project or the Crystallography Open Database and relaxing it with the learned potential PET-OMat"}, "ground_state": {"method": "r²SCAN+rVV10", "program": "dft", "energy_above_hull_meV_per_atom": 9, "magnetic_order": "none"}, "notes_on_the_results": {"notes": ["The conductivity isn't settled, since the fitted force constants give imaginary phonons, among them one of 5i cm⁻¹ at the zone-boundary point q = (1, 0, 0) ≡ (0, 1, 0) (in the Brillouin zone of Cmcm), moving the atoms mostly along c, with 43% of its kinetic energy on Se (32% on Se2 and 11% on Se1), 26% on Sr, 19% on Y and 12% on Ag, which may be the fit's error or a real instability.", "With the imaginary modes simply left out, phono3py gives 1.5 W/(m K) at 300 K, as a mean over directions, with principal values from 1.1 to 2.2. That is by relaxation times and tunnelling, and without four-phonon scattering. It may be far off, and counts as no value. In our test in DFT, five real crystals with modes of up to 110i cm⁻¹ came out at 0.3 to 1.9 times their measured conductivities.", "Its harmonic spectrum, by frozen waves, leaves it unsettled whether any mode is imaginary. The lowest came out at 6i cm⁻¹ at the zone-boundary point q = (1, 0, 0) ≡ (0, 1, 0).", "The remaining notes are on the crystal's structure and ground state.", "The crystal lies 9 meV per atom above another structure of this formula, one from Alexandria in space group P2_1/m."]}, "run_times": {"this_property": ["Drawing of randomly displaced supercells: 1 s on 4 vCPUs (AMD EPYC).", "r²SCAN+rVV10 single point, 122 runs: from 8 s (36 atoms, 8 k-points) to 63 s (60 atoms, 24 k-points) on 16 vCPUs (AMD EPYC), summing to 40 min.", "r²SCAN DFPT permittivity and Born charges with their ground state (12 atoms, 81 k-points, further k-points of its own for the field's response): 51 s on 16 vCPUs (AMD EPYC).", "phono3py, harmonic phonons, after a fit of force constants to given forces (12 atoms, 750 q-points): 70 s on 16 vCPUs (AMD EPYC).", "phono3py, phonon Boltzmann transport by relaxation times with three-phonon scattering, after a fit of force constants to given forces (12 atoms, 750 q-points): 2.2 min on 16 vCPUs (Intel Xeon).", "Together these used 12 vCPU-hours."]}}